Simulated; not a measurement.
{"formula": "AgCu2RuF8", "space_group": "P-1", "property": "magnetic ordering temperature, exchange couplings and magnons", "method": {"name": "r²SCAN+U (U = 3 eV on Cu) fit to collinear orders' energies, with a classical Monte Carlo", "program": "The DFT code and UppASD 6.0.2", "known_error": "Our tests had too few crystals with such spins to give its error."}, "notes": ["These values belong to the calculated collinear order, which may well not be the real one, and another order would have others.", "The couplings are from the energies of collinear orders, with the relaxed crystal held. 27 runs were made, in cells of up to 24 atoms. The k-meshes have 60 to 126 points.", "The Curie–Weiss temperature is much rougher than an ordering temperature, and can have the wrong sign where couplings compete.", "With the same couplings, quantum spins S would have mean-field and Curie–Weiss temperatures (S + 1)/S times as large as these classical ones.", "With a U the couplings and magnons may still be too strong. Classical spins order too low, which can hide that in the temperature.", "The remaining notes are on the crystal's structure and ground state.", "r²SCAN+U can choose the wrong magnetic order, or give one to a crystal that really has none.", "Where Cu is beyond divalent, the gap and the moments can be false: r²SCAN with a U gave both to LaCuO₃, whose films are paramagnetic metals (Wang et al., arXiv:2504.07369, 2025)."], "caution": "Some of these results are doubtful; see the notes after them.", "structure": {"cell": {"a": 4.799, "b": 4.817, "c": 6.925, "alpha": 82.34, "beta": 81.55, "gamma": 85.4}, "sites": [["Ag", "1a", 0, 0, 0], ["Cu", "2i", 0.4723, 0.4798, 0.2353], ["Ru", "1b", 0, 0, 0.5], ["F", "2i", 0.2139, 0.8012, 0.7058], ["F", "2i", 0.2604, 0.8409, 0.2798], ["F", "2i", 0.2501, 0.3134, 0.4687], ["F", "2i", 0.3018, 0.3536, 0.989]], "relaxed_in": "r²SCAN+U (U = 3 eV on Cu)", "starting_structure": "a calculated one from the Alexandria database"}, "values": {"neel_temperature_K": null}, "ground_state": {"method": "r²SCAN+U", "program": "dft", "energy_above_hull_meV_per_atom": 57, "magnetic_order": "antiferromagnetic", "kind_of_order_is_decided_in_this_method": false}, "notes_on_the_results": {"notes": ["Without a U, this fit gave KCuF₃ five times its measured temperature, so with spins on Cu none of the figures below is given as a value.", "They are fitted to E = −Σ J e·e over pairs of unit vectors, so a positive J favours parallel spins. There are 16 couplings, out to 6.0 Å, which take in those of longer bonds. Of the couplings, 7 are too small to tell from none, and taken as none. The fit has no separate term for 2 bonds within that reach, the shortest at 5.94 Å, so their couplings are either missing or taken in by others. The fit misses the energies by 0.27 meV per spin, where those energies span 20 meV per spin. So large a misfit could hide weak couplings that matter, so the results are rough. The spins are Cu 1.0 and Ru 1.0 μB, by the orders' net moments.", "The chief couplings in meV, each with the first atom's number of such neighbours: Cu–Ru +9.7 (1 at 3.51 Å), +2.6 (1 at 3.72 Å), +2.5 (1 at 3.80 Å); Cu–Cu −2.6 (1 at 3.75 Å), +2.2 (2 at 4.80 Å), +0.39 (2 at 4.82 Å), +0.6 (1 at 5.40 Å), +3.9 (1 at 5.52 Å); Ru–Ru −9.5 (2 at 4.80 Å).", "All of one atom's couplings add up to: Cu +21.9, Ru +10.6 meV.", "Cooled in UppASD, the model ends in a spiral or canted state, 1.1 meV per spin below this order. That gain is 11.0% of the cooled state's energy. In that state the Cu–Ru pairs at 3.80 Å that are parallel in this order have a mean cosine of +0.21, and the Ru–Ru pairs at 4.80 Å that are parallel in this order have a mean cosine of −0.34.", "In a classical Monte Carlo (UppASD) the cooled state orders at 16 K, against 99 K in mean field. That state isn't the collinear order that was calculated. In one direction its order has next to no stiffness, since its layers or chains are hardly coupled or since couplings cancel, and a lone layer or chain of such spins never quite orders. So the Monte Carlo's figure is only an estimate: the temperature at which the order spreads across the finite sample that was simulated, or across one of its layers. Whether and where the real crystal orders would depend on its anisotropy and on quantum fluctuations, which are left out. The Curie–Weiss temperature is +70 K for these classical spins.", "The remaining notes are on the crystal's structure and ground state.", "The magnetic order is undecided, since the lowest states are too close to rank with confidence.", "The gap depends on the order: in r²SCAN+U and on the same k-points, another state, with a net moment of 3.0 μB per formula unit, has a gap that is 0.08 eV narrower.", "The crystal has moments on Ru, which has no U, and in our tests on such compounds the gap in r²SCAN+U was typically a third of HSE06's.", "The ground state leaves out spin–orbit coupling, which is strong on Ru, and can change or remove the moments, and with them the order and any gap."]}, "run_times": {"this_property": ["r²SCAN+U single point, 27 runs (spin-polarised): from 14 s (12 atoms, 126 k-points) to 58 s (24 atoms, 72 k-points) on 16 vCPUs (AMD EPYC), summing to 15 min.", "UppASD, classical Heisenberg Monte Carlo temperature scan with the model's ground state (6 spins and 28 couplings per cell, supercells of some thousands of spins): 45 s on 16 vCPUs (Intel Xeon).", "Together these used 4.1 vCPU-hours."]}}